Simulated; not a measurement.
{"formula": "Ca3AsP", "space_group": "P2_1/c", "property": "Bader charges", "method": {"name": "r²SCAN+rVV10, with Bader's analysis of the density", "program": "our DFT code", "known_error": "In our tests on over 100 crystals, our DFT code's and VASP's mean charges of an element differed by 0.01 e in the median, and by about 0.3 e at most, in perchlorates, where our DFT code's match a calculation with all the electrons."}, "notes": ["A Bader charge is not an oxidation state: in a salt it's usually smaller, and in an alloy it also counts how the atoms share the space.", "Our own script averages the atoms' charges, and gives any maximum of the density on a bond between two like atoms of a non-metal or metalloid to those atoms.", "The remaining notes are on the crystal's structure and ground state.", "The gap in r²SCAN+rVV10 is typically 20 to 30% too narrow, by our tests."], "values": {"mean_charges_e": {"Ca": 1.39, "As": -2.1, "P": -2.08}, "mean_basin_volumes_Å3": {"Ca": 15.4, "As": 44.9, "P": 40.8}}, "structure": {"cell": {"a": 8.356, "b": 7.879, "c": 8.093, "beta": 98.26}, "sites": [["Ca", "4e", 0.0609, 0.0098, 0.222], ["Ca", "4e", 0.2769, 0.1103, 0.5876], ["Ca", "4e", 0.3758, 0.6962, 0.4969], ["As", "4e", 0.4169, 0.0746, 0.262], ["P", "4e", 0.056, 0.7187, 0.0111]], "relaxed_in": "r²SCAN+rVV10", "starting_structure": "a calculated one from the Alexandria database"}, "ground_state": {"method": "r²SCAN+rVV10", "program": "our DFT code", "energy_above_hull_meV_per_atom": 36, "magnetic_order": "none"}, "run_times": {"this_property": ["Our DFT code, r²SCAN+rVV10 single point with Bader charges (20 atoms, 90 k-points): 27 s on 16 vCPUs (AMD EPYC)."]}}